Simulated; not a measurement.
{"material": "amorphous Si₈₀Al₂₀ oxynitride with 71% N", "family": "silicate glasses and oxynitrides", "design": {"base": "Si", "second": "Al", "second_percent": 20, "third": null, "third_percent": 0, "fourth": null, "fourth_percent": 0, "nitrogen": 71}, "nominal_atomic_percent": {"Al": 8.33, "N": 41.44, "O": 16.93, "Si": 33.3}, "method": "One cell of this glass, which learned potentials quenched from the melt and DFT then relaxed. One cell's values scatter about the glass's. Springs kept the hot anions from pairing. So fast a quench leaves more disorder than a real glass has, and the composition may really crystallise or unmix. VASP then calculated the cells in r²SCAN+rVV10 at one k-point, without spin. A cell counts as relaxed if no force is over 0.15 eV/Å. A learned potential proposes how the ions follow a strain or a field, and directions in which it slides are pinned. That can leave one cell's modulus a fifth too high. The moduli are Voigt's averages, an upper bound. Neighbours are counted within 1.32 times the cation's usual distance to its three nearest anions, and their means are over the cations. The mean bond length averages each kind of bond's median. The formation energy is from the elements' crystals and molecules, whose runs had their own cutoff and k-meshes, with no correction. The electrons' responses are plain r²SCAN's. The spectrum is of independent electrons on a finer mesh, with the empty bands raised by HSE06's shift. Tauc's line is fitted where α is 30,000 to 200,000 per cm, and no gap is given where it ends well below the cells' lowest transitions. The index is at 633 nm, from ε∞ in a finite field, with that spectrum's dispersion.", "check_against_measurements": {"summary": "Against measurements on dense films and bulk glasses of oxides and oxynitrides, this method's mean error, and its root-mean-square error in a change, were: density 1% low and 5% (45 cases); Young's modulus 18% low and 21% (29 cases); index 1% high and 3% (34 cases); dielectric constant κ 3% low and 37% (76 cases); Tauc gap 13% low and 23% (31 cases, and 1 with no value). Over amorphous materials of all sorts, they were 1% high and 2% for 50 bond lengths, and 1% high and 13% for 53 coordination numbers. No formation energy or thermal conductivity was compared.", "properties": {"density": {"bar": "met", "least_change_taken_as_resolved": "12%"}, "Young's modulus": {"bar": "missed, with an error in a change of 21% (23% among films), against a bar of 11% and 64% for predicting no change", "least_change_taken_as_resolved": "26%"}, "refractive index": {"bar": "missed, with an error in a change of 4.1% among films, against a bar of 3.5% and 19% for predicting no change", "least_change_taken_as_resolved": "7%"}, "dielectric constant κ": {"bar": "missed, with an error in a change of 37% (45% among films), against a bar of 15% and 90% for predicting no change", "least_change_taken_as_resolved": "45%"}, "Tauc gap": {"bar": "missed, with an error in a change of 23%, against a bar of 9% and 39% for predicting no change", "least_change_taken_as_resolved": "26%"}, "mean bond length": {"bar": "missed, with an error in a change of 2.7% among films, against a bar of 2% and 22% for predicting no change", "least_change_taken_as_resolved": "4%"}, "mean coordination number": {"bar": "missed, with an error in a change of 13% (15% among films), against a bar of 10% and 69% for predicting no change", "least_change_taken_as_resolved": "17%"}}}, "atoms_in_the_cell": {"Al": 9, "N": 43, "O": 17, "Si": 34}, "density_g_per_cm3": 2.907, "youngs_modulus_gpa": 204.121, "mean_coordination": 4.047, "mean_bond_length_angstrom": 1.745, "formation_energy_ev_per_atom": -1.591, "bulk_modulus_gpa": 147.163, "shear_modulus_gpa": 80.437, "failures": [], "structure_from_the_learned_potential": {"cubic_cell_side_angstrom": 10.582, "positions_angstrom": {"Al": [[8.762, 3.682, 7.438], [3.04, 2.639, 1.058], [6.736, 4.136, 1.77], [4.341, 1.578, 6.46], [8.701, 0.541, 6.048], [1.451, 5.289, 2.682], [7.875, 9.237, 7.843], [1.698, 8.361, 1.714], [2.782, 5.316, 7.988]], "N": [[8.93, 7.566, 4.092], [4.568, 4.883, 8.39], [6.453, 7.257, 5.092], [7.193, 5.082, 6.975], [6.268, 9.197, 9.214], [5.2, 3.851, 2.885], [7.686, 5.809, 1.8], [7.74, 0.77, 10.364], [7.47, 8.493, 1.082], [9.763, 3.917, 5.824], [0.957, 9.348, 0.341], [8.96, 9.163, 9.362], [1.339, 9.195, 6.244], [5.206, 6.775, 0.132], [8.312, 7.687, 6.98], [3.657, 2.438, 4.793], [1.549, 4.972, 9.331], [3.711, 4.203, 0.313], [5.133, 5.007, 5.42], [8.037, 0.201, 2.495], [6.125, 1.402, 4.082], [0.944, 10.451, 8.702], [2.665, 7.046, 7.46], [10.372, 5.778, 3.199], [3.592, 10.528, 10.271], [9.662, 5.336, 8.048], [2.514, 1.129, 6.609], [7.751, 2.693, 2.102], [1.163, 2.512, 4.531], [2.719, 4.951, 3.97], [0.379, 6.667, 5.899], [5.84, 9.291, 3.596], [7.622, 9.768, 5.559], [3.801, 8.299, 5.27], [7.357, 6.654, 9.424], [1.706, 1.753, 0.115], [3.513, 8.844, 1.813], [1.282, 8.121, 3.59], [4.71, 6.646, 3.03], [1.486, 3.865, 1.505], [3.917, 1.403, 2.137], [8.756, 1.768, 4.733], [2.368, 6.469, 1.289]], "O": [[7.779, 5.062, 4.232], [1.841, 4.426, 6.529], [5.27, 7.371, 7.653], [5.565, 1.058, 8.754], [2.371, 10.49, 4.106], [10.445, 0.943, 6.319], [10.351, 2.993, 8.166], [3.913, 9.464, 7.93], [5.722, 10.298, 1.189], [5.124, 0.083, 6.058], [10.007, 1.583, 1.327], [7.951, 0.496, 7.682], [6.344, 4.19, 0.041], [10.007, 3.784, 10.561], [5.418, 2.814, 6.927], [0.368, 7.833, 8.487], [7.625, 2.884, 8.479]], "Si": [[6.813, 9.639, 2.226], [4.781, 10.232, 9.079], [4.997, 4.808, 10.055], [3.914, 8.083, 7.019], [6.137, 10.44, 4.859], [1.833, 0.149, 10.162], [1.143, 7.704, 7.081], [7.91, 8.091, 5.351], [1.229, 0.159, 7.089], [4.786, 2.26, 3.382], [10.207, 2.432, 5.22], [4.001, 7.212, 1.532], [2.343, 3.714, 5.007], [7.193, 1.42, 8.867], [5.859, 7.483, 9.158], [4.43, 5.08, 3.799], [5.118, 7.856, 4.205], [0.125, 5.108, 6.492], [5.507, 4.394, 7.046], [8.663, 6.03, 3.2], [2.239, 8.971, 4.744], [0.059, 9.128, 9.449], [0.03, 7.15, 4.234], [2.223, 4.989, 0.312], [4.12, 10.416, 1.354], [0.43, 2.695, 0.74], [0.016, 4.256, 9.128], [7.163, 6.845, 0.61], [7.671, 9.59, 10.322], [7.678, 1.66, 3.445], [6.733, 5.612, 5.345], [2.343, 1.296, 4.907], [8.182, 6.289, 7.933], [8.396, 1.372, 1.238]]}}, "structure_relaxed_by_dft": {"cubic_cell_side_angstrom": 10.578, "positions_angstrom": {"Al": [[8.758, 3.682, 7.43], [3.036, 2.636, 1.046], [6.74, 4.13, 1.771], [4.329, 1.579, 6.466], [8.697, 0.544, 6.054], [1.455, 5.281, 2.683], [7.854, 9.231, 7.834], [1.689, 8.354, 1.718], [2.787, 5.307, 7.989]], "N": [[8.928, 7.563, 4.092], [4.571, 4.888, 8.395], [6.452, 7.255, 5.091], [7.191, 5.087, 6.977], [6.262, 9.189, 9.21], [5.211, 3.85, 2.883], [7.685, 5.803, 1.801], [7.735, 0.776, 10.361], [7.465, 8.489, 1.087], [9.764, 3.921, 5.824], [0.956, 9.337, 0.335], [8.947, 9.151, 9.359], [1.342, 9.196, 6.242], [5.203, 6.757, 0.137], [8.317, 7.69, 6.976], [3.66, 2.443, 4.787], [1.552, 4.952, 9.33], [3.714, 4.205, 0.324], [5.132, 5.005, 5.419], [8.027, 0.207, 2.491], [6.123, 1.407, 4.076], [0.93, 10.451, 8.698], [2.666, 7.038, 7.464], [10.375, 5.777, 3.195], [3.587, 10.519, 10.264], [9.666, 5.337, 8.045], [2.508, 1.138, 6.607], [7.768, 2.698, 2.105], [1.163, 2.52, 4.524], [2.722, 4.953, 3.967], [0.379, 6.667, 5.896], [5.832, 9.288, 3.597], [7.613, 9.768, 5.558], [3.794, 8.294, 5.266], [7.349, 6.643, 9.421], [1.707, 1.754, 0.102], [3.51, 8.839, 1.802], [1.281, 8.129, 3.589], [4.71, 6.643, 3.028], [1.486, 3.855, 1.503], [3.915, 1.408, 2.129], [8.749, 1.769, 4.736], [2.358, 6.465, 1.301]], "O": [[7.783, 5.062, 4.238], [1.844, 4.423, 6.526], [5.273, 7.369, 7.646], [5.566, 1.051, 8.749], [2.383, 10.495, 4.107], [10.445, 0.929, 6.3], [10.34, 2.973, 8.166], [3.906, 9.461, 7.924], [5.72, 10.284, 1.184], [5.111, 0.089, 6.053], [10.014, 1.574, 1.325], [7.936, 0.494, 7.682], [6.342, 4.168, 0.043], [9.998, 3.782, 10.554], [5.402, 2.816, 6.935], [0.368, 7.83, 8.483], [7.614, 2.897, 8.469]], "Si": [[6.812, 9.632, 2.233], [4.777, 10.223, 9.077], [4.999, 4.801, 10.057], [3.911, 8.076, 7.014], [6.128, 10.438, 4.857], [1.826, 0.143, 10.154], [1.149, 7.704, 7.079], [7.904, 8.093, 5.348], [1.228, 0.161, 7.086], [4.788, 2.262, 3.375], [10.201, 2.438, 5.212], [3.993, 7.206, 1.539], [2.351, 3.715, 5.0], [7.191, 1.431, 8.867], [5.849, 7.471, 9.157], [4.434, 5.076, 3.793], [5.115, 7.85, 4.207], [0.122, 5.112, 6.489], [5.505, 4.397, 7.047], [8.665, 6.028, 3.199], [2.239, 8.973, 4.742], [0.05, 9.123, 9.445], [0.032, 7.152, 4.231], [2.223, 4.985, 0.316], [4.116, 10.416, 1.351], [0.432, 2.691, 0.734], [0.019, 4.244, 9.118], [7.17, 6.844, 0.611], [7.666, 9.589, 10.323], [7.677, 1.664, 3.445], [6.731, 5.61, 5.346], [2.341, 1.307, 4.904], [8.189, 6.295, 7.933], [8.401, 1.373, 1.238]]}}, "run_times": ["melt and quench on the learned potential PET-MAD-S 1.6 (with VASP's single points, to correct its pressure), 5 runs (101 to 103 atoms): 7,047 to 7,834 s each on 4 vCPUs (AMD EPYC).", "r²SCAN+rVV10 relaxation in VASP, 6 runs (101 to 103 atoms): 173 to 440 s each on 16 vCPUs (AMD EPYC, Intel Xeon).", "r²SCAN response to a field in VASP, 4 runs (101 to 103 atoms): 384 to 820 s each on 16 vCPUs (AMD EPYC, Intel Xeon).", "r²SCAN+rVV10 force constants in VASP, 4 runs (101 to 103 atoms): 318 to 781 s each on 16 vCPUs (AMD EPYC, Intel Xeon).", "r²SCAN+rVV10 elastic constants in VASP, 6 runs (101 to 103 atoms): 555 to 889 s each on 16 vCPUs (AMD EPYC, Intel Xeon).", "HSE06 levels in VASP, 4 runs (101 to 103 atoms): 107 to 156 s each on 16 vCPUs (AMD EPYC).", "r²SCAN optical spectrum in VASP, 4 runs (101 to 103 atoms): 425 to 546 s each on 16 vCPUs (AMD EPYC).", "melt and quench on the learned potential PET-MAD-S 1.6 (101 atoms): 3,283 s on 4 vCPUs (Intel Xeon)."]}